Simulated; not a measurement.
{"formula": "AgW(PO4)2", "space_group": "C2/m", "property": "electric field gradients and quadrupole couplings", "method": {"name": "r²SCAN+U (U = 3 eV on W)", "program": "dft", "known_error": "In our tests on 74 crystals, none a known magnet or with a U, 83 quadrupole couplings lay typically 10% from the measured ones, but small ones can be far off, and in four salts with nearly degenerate d orbitals Fe's Mössbauer splittings were mostly 1.6 to 3 times too large."}, "notes": ["The gradients are for atoms at rest. Vzz is the tensor's principal value of largest size. A coupling is the size of eQVzz/h, for the isotope's tabulated quadrupole moment Q (Stone, IAEA, INDC(NDS)-0833, 2021). A site's number counts its element's sites in the structure's order.", "Spin–orbit coupling is left out, which can move the gradients at and beside W. In our tests it moved some heavy elements' by next to nothing, and Bi's in Bi₂Se₃ by over half.", "We haven't compared a gradient at W with measurement, so the known error doesn't cover it.", "The gradients are those of the magnetic state, whose order, uneven filling of the orbitals or slight distortion can give a site a gradient or an asymmetry that the structure's symmetry forbids. Where it makes a site's atoms differ, the largest is given. An NQR line leaves out the hyperfine field of that order, which would split it.", "The remaining notes are on the crystal's structure and ground state.", "The gap in r²SCAN+U may be too narrow, but a U on Mo or W can also open a gap in a crystal that is really a metal.", "The magnetic orders were compared without spin–orbit coupling, which is strong on W, and can change which is lowest.", "r²SCAN+U can choose the wrong magnetic order, or give one to a crystal that really has none.", "A U can give moments to a compound with one d electron that really has none, as it does the metal SrVO₃, and VO₂, whose ions really pair.", "With a U, an order of the d orbitals can distort a crystal far more than it really does."], "caution": "The crystal's structure or ground state is in some doubt; see the notes after the results.", "values": {"sites": {"Ag": {"Vzz_1e21_V_per_m2": -16.7, "asymmetry": 0.1}, "W": {"Vzz_1e21_V_per_m2": -28.1, "asymmetry": 0.37}, "P": {"Vzz_1e21_V_per_m2": -4.75, "asymmetry": 0.2}, "O1": {"Vzz_1e21_V_per_m2": 10.2, "asymmetry": 0.13, "Vzz_axis": "towards a neighbouring P", "isotope": "17O", "quadrupole_coupling_size_MHz": 6.31, "highest_NQR_line_MHz": 1.88}, "O2": {"Vzz_1e21_V_per_m2": 8.96, "asymmetry": 0.27, "Vzz_axis": "towards a neighbouring P", "isotope": "17O", "quadrupole_coupling_size_MHz": 5.55, "highest_NQR_line_MHz": 1.64}, "O3": {"Vzz_1e21_V_per_m2": 10.0, "asymmetry": 0.03, "Vzz_axis": "towards a neighbouring P", "isotope": "17O", "quadrupole_coupling_size_MHz": 6.2, "highest_NQR_line_MHz": 1.86}}}, "structure": {"cell": {"a": 8.373, "b": 5.285, "c": 7.802, "beta": 96.47}, "sites": [["Ag", "2a", 0, 0, 0], ["W", "2c", 0, 0, 0.5], ["P", "4i", 0.3299, 0, 0.2962], ["O", "4i", 0.2216, 0, 0.4456], ["O", "4i", 0.2439, 0, 0.1199], ["O", "8j", 0.058, 0.2648, 0.6721]], "relaxed_in": "r²SCAN+U (U = 3 eV on W)", "starting_structure": "a calculated one from the Alexandria database"}, "ground_state": {"method": "r²SCAN+U", "program": "dft", "energy_above_hull_meV_per_atom": 29, "magnetic_order": "antiferromagnetic"}, "notes_on_the_results": {"notes": ["By Löwdin's projections, O1's p orbital along the axis of Vzz holds 1.53 electrons, and the two across it 1.77 each on average; O2's p orbital along the axis of Vzz holds 1.57 electrons, and the two across it 1.77 each on average; O3's p orbital along the axis of Vzz holds 1.53 electrons, and the two across it 1.76 each on average. These counts move charge from anions to cations, so they compare only between sites with like neighbours, and to about 0.03 electron. In our tests such counts followed large changes of a gradient, but not always those of about 10%.", "The remaining notes are on the crystal's structure and ground state.", "The crystal's relaxation began in space group P-3m1 with 12 atoms in the primitive cell, and didn't keep that symmetry.", "The electrons with a U may settle in several states, and this is the lowest that a search found in this cell."]}, "run_times": {"this_property": ["r²SCAN+U single point with electric field gradients (24 atoms, 120 k-points, spin-polarised): 31 s on 16 vCPUs (AMD EPYC).", "r²SCAN+U single point (24 atoms, 120 k-points, spin-polarised): 40 s on 16 vCPUs (AMD EPYC).", "Together these used 19 vCPU-minutes."]}}